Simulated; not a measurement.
{"formula": "C14H13CoNO7", "space_group": "P-1", "property": "band gap", "method": {"name": "HSE06, without phonons or spin–orbit coupling", "program": "dft", "known_error": "In our tests on 44 magnetic insulators of 3d metals, HSE06 missed the measured gap, mostly an edge of absorption, by 0.7 eV on average, and was usually too wide."}, "notes": ["The least direct gap is taken within one spin.", "Excitations within a partly filled d shell can absorb light far below this gap.", "Coordinates of k are in the reciprocal axes of the conventional cell.", "The remaining notes are on the crystal's structure and ground state.", "r²SCAN+rVV10 can choose the wrong magnetic order, or give one to a crystal that really has none."], "caution": "The crystal's structure or ground state is in some doubt; see the notes after the results.", "structure": {"cell": {"a": 4.633, "b": 9.687, "c": 14.812, "alpha": 100.91, "beta": 92.53, "gamma": 95.93}, "sites": [["N", "2i", 0.1142, 0.2894, 0.2683], ["H", "2i", 0.0733, 0.1313, 0.5241], ["H", "2i", 0.0509, 0.4031, 0.6121], ["H", "2i", 0.2137, 0.9329, 0.4307], ["H", "2i", 0.1924, 0.9215, 0.885], ["H", "2i", 0.2592, 0.4968, 0.2643], ["H", "2i", 0.2521, 0.3664, 0.9033], ["H", "2i", 0.3152, 0.7332, 0.3206], ["H", "2i", 0.3519, 0.1365, 0.1994], ["H", "2i", 0.3839, 0.5753, 0.5454], ["H", "2i", 0.4199, 0.9357, 0.0428], ["H", "2i", 0.4688, 0.3925, 0.0632], ["H", "2i", 0.4988, 0.3146, 0.2032], ["H", "2i", 0.5125, 0.7324, 0.4105], ["Co", "2i", 0.2366, 0.1184, 0.6948], ["C", "2i", 0.0557, 0.8119, 0.695], ["C", "2i", 0.1145, 0.4302, 0.2975], ["C", "2i", 0.0557, 0.5163, 0.6343], ["C", "2i", 0.0958, 0.7876, 0.079], ["C", "2i", 0.1009, 0.8546, 0.9302], ["C", "2i", 0.1516, 0.2375, 0.0995], ["C", "2i", 0.1525, 0.3068, 0.951], ["C", "2i", 0.2244, 0.8092, 0.1754], ["C", "2i", 0.2248, 0.8649, 0.0182], ["C", "2i", 0.2723, 0.3208, 0.0403], ["C", "2i", 0.2449, 0.7569, 0.6262], ["C", "2i", 0.2382, 0.6124, 0.5976], ["C", "2i", 0.2994, 0.2415, 0.1926], ["C", "2i", 0.4564, 0.8505, 0.585], ["O", "2i", 0.0353, 0.8662, 0.4205], ["O", "2i", 0.0287, 0.9388, 0.7263], ["O", "2i", 0.0691, 0.7653, 0.2356], ["O", "2i", 0.3735, 0.2085, 0.4699], ["O", "2i", 0.4814, 0.8681, 0.1913], ["O", "2i", 0.4614, 0.984, 0.6061], ["O", "2i", 0.508, 0.7144, 0.3431]], "relaxed_in": "r²SCAN+rVV10", "starting_structure": "a measured one from the Crystallography Open Database"}, "values": {"band_gap_eV": 3.06, "gap_type": "indirect", "valence_top_at": "zone-boundary point k = (0.5, −0.5, 0)", "conduction_bottom_at": "zone-boundary point k = (0, 0, 0.5)", "least_direct_gap_eV": 3.14, "least_direct_gap_at": "Γ"}, "ground_state": {"method": "r²SCAN+rVV10", "program": "dft", "energy_above_hull_meV_per_atom": 160, "band_gap_eV": 1.23, "magnetic_order": "ferromagnetic", "kind_of_order_is_decided_in_this_method": false}, "notes_on_the_results": {"notes": ["Both edges belong to the minority spin.", "The remaining notes are on the crystal's structure and ground state.", "The magnetic order is undecided, since the lowest states are too close to rank with confidence."]}, "run_times": {"this_property": ["HSE06 single point with band energies (72 atoms, 18 k-points, bands at 6 k-points, spin-polarised): 2.5 min on 32 vCPUs (AMD EPYC)."]}}